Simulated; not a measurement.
{"property": "formation energy and charge levels of a defect in a 2D semiconductor or insulator", "host": "monolayer WS₂ (2H)", "formula": "WS2", "defect": "K on a site of W", "symbol": "K_W", "series": ["Atoms on a site of W, in monolayer WS₂, with what is put in changing", "Monolayers with K on the site of a cation, with the host changing"], "method": "Plane-wave PAW DFT in our DFT code, on a free-standing monolayer that repeats only in its plane, with no symmetry and no vibrations. r²SCAN+rVV10 made 68 rough relaxations in a cell of 48 sites at one k-point, from different sites, remade bonds, random moves and net spins, and from the lowest neutral shapes among 120 relaxations in a learned potential. The search had no starts from the learned potential PET-MAD. In 3,051 other cases its starts gave a neutral form over 0.1 eV (4% of a typical gap) below the other first starts' in 1.0%, and such a form of another defect in 2.4%. That test covered only neutral states. r²SCAN+rVV10 relaxed the lowest few at each charge in the main cell of 108 sites at Γ, and HSE06, which has no dispersion here, relaxed the lowest few of those, and each charge's shape at the next. r²SCAN+rVV10 also tried HSE06's lowest. rev-vdW-DF2 relaxed only r²SCAN+rVV10's lowest, or failing that HSE06's. Each of these three functionals has its own lattice, which is held. Forces were brought under 0.025 eV/Å. The charges from −2 to +2 were tried. The screened hybrid is a single point on HSE06's structure. It is r²SCAN with a share of exact exchange that follows the sheet's calculated screening, from 7% at short range to 100% at long range. Spin–orbit coupling is only in the values that name it, which are single points with any moment along the normal. Each listed charge's lowest state in the main cell was tested by our DFT code's search for lower electronic states. A charged cell is corrected to a lone defect by our own form of the dielectric-slab correction (after Komsa and others, Phys. Rev. X 4, 031044), with r²SCAN+rVV10's static polarisabilities and the far atoms' potentials.", "lab_check_and_known_error": "This kind missed its lab check for levels, sites and ionisation energies, and passed it for the type of doping. The levels were measured by tunnelling in Mo and W dichalcogenides on substrates, while these sheets are free, and are themselves uncertain by 0.1 to 0.35 eV. With spin–orbit shifts added, HSE06's one-electron levels missed 21 measured depths by 0.30 eV on average (14% of the gap, against a mark of 10%), mostly by being shallower, and ordered 87% of clearly different pairs rightly. Its charge transition levels missed 12 by 0.29 eV (15%), the screened hybrid's by 0.27 (14%), and both ordered only 55% rightly. HSE06 had the measured type of doping in 24 of 26 cases, and the site, shape or spin in 10 of 14, some of them measured on thicker crystals, and two hosts' ionisation energies missed by 3% on average. Before doubtful measurements were set aside those were 25 of 29, 10 of 15 and, for three hosts, 6%. No formation energy was checked against a measurement. In r²SCAN+rVV10, and mostly in Mo and W dichalcogenides, a cell about twice as large moved formation energies and levels by 0.02 eV on average (under 1% of the mean energy or gap), though a shallow carrier's can move by 0.2. In that functional VASP repeated 49 formation energies to 0.02 eV on average (0.7% of their mean size), and 99 levels to under 0.01 eV (0.3% of the gap). In 59 cases from across this kind, a search with three times the starts found an HSE06 state that was over 0.1 eV lower (4% of a typical gap) at 10 of 195 charges, by up to 0.85 eV, though at none in a Mo or W dichalcogenide.", "definitions": "A defect counts as named while its guests stay near their sites and no other atom leaves its own by most of a bond. Other defects of the same atoms, such as swaps, weren't searched in full. Charge transition levels are thermodynamic, between the lowest shapes and spins found at each charge, and include the weakly screened energy of charging a sheet in vacuum. Of the band gaps, only the screened hybrid's and G₀W₀'s have that energy too, so a level just beyond another method's edge (a negative depth) can be inside a free sheet's gap. The screened hybrid's depths can be a few tenths of an eV too large, as its gap is mostly wider than G₀W₀'s and lacks spin–orbit coupling. A substrate or a dielectric would narrow the gap, and make donors and acceptors shallower. A carrier spreads over the cell if its mean weight on the outer half of the atoms is over 60% of that on all. A charge that is only such a carrier isn't counted, and a method that doesn't hold a charge has no value for its levels. A defect that is positive at mid-gap acts as a donor, and one that is negative as an acceptor, while a neutral one may still be a deep trap. There two charges are given where a level lies within 0.1 eV, and a neutral defect's spread carrier counts as given up. The screening length is 2π times the in-plane polarisability. One-electron levels are Kohn–Sham eigenvalues above that method's valence band, aligned by the far atoms with no charge correction. They're among the ten bands on either side of the last filled one, less those that spread over the cell. Without spin or spin–orbit coupling each holds two electrons. HSE06's solid reservoirs have r²SCAN+rVV10's cells, which are scaled to its own minimum unless they hold layers, chains or molecules. In a limit that is rich in one of the host's elements, the monolayer sets the other's, and no further compound is considered. A method in which the monolayer is unstable against its elements has no such limits. Heights count from the bent sheet, and nearest atoms are in Å from the defect's middle, with z along the normal. Moments are Hirshfeld's. A small v is a vacancy.", "notes": ["In HSE06 neutral K_W is metastable, since the neutral vacancy and a neutral adatom of K far from it, each from its own search, are together 0.81 eV lower. No barrier between them was calculated.", "At the charge +2, r²SCAN+rVV10 didn't hold a further hole at the defect.", "In HSE06 the charge -2 is stable over less than 0.15 eV, which is within the method's error."], "host_values": {"lattice_constants_Å": {"HSE06": [3.159], "r²SCAN+rVV10": [3.17], "rev-vdW-DF2": [3.173]}, "bonds_in_HSE06_Å": {"W–S": [2.4]}, "band_gap_eV": {"HSE06": 2.36, "screened hybrid": 2.93, "r²SCAN+rVV10": 1.97, "rev-vdW-DF2": 1.86, "r²SCAN+rVV10 with spin–orbit coupling": 1.71, "G₀W₀ from r²SCAN, on HSE06's structure": 2.7}, "valence_band_from_the_vacuum_eV": {"HSE06": -6.11, "screened hybrid": -6.43, "r²SCAN+rVV10": -5.95, "rev-vdW-DF2": -5.93, "r²SCAN+rVV10 with spin–orbit coupling": -5.72}, "static_screening_length_in_r²SCAN+rVV10_Å": 37.7, "formation_energy_eV_per_formula_unit": {"HSE06": -2.74, "r²SCAN+rVV10": -2.55, "rev-vdW-DF2": -2.49}}, "formation_energy_when_neutral_eV": {"caution": "Some of these results are doubtful; see the notes after them.", "from bcc K and bcc W": {"HSE06": 7.89, "r²SCAN+rVV10": 6.97, "rev-vdW-DF2": 6.8}, "on the two limits": "They are lower bounds, since a guest's own compounds with the host's elements may form first, which can raise them by several eV.", "W-rich, with K from bcc K": {"HSE06": 7.89, "r²SCAN+rVV10": 6.97, "rev-vdW-DF2": 6.8}, "S-rich, with K from bcc K": {"HSE06": 5.15, "r²SCAN+rVV10": 4.42, "rev-vdW-DF2": 4.31}, "notes_on_the_results": {"caution": ["The defect overlaps its images, so this value depends on the cell's size. In r²SCAN+rVV10 it moves by +0.12 eV from Γ to the zone's boundary."]}}, "charge_with_the_Fermi_level_at_mid_gap": {"HSE06": "0 or -1", "screened hybrid": "0 or -1", "r²SCAN+rVV10": "0 or -1", "rev-vdW-DF2": "0 or -1"}, "charges_stable_within_the_gap": {"HSE06": [1, 0, -1, -2], "screened hybrid": [1, 0, -1, -2]}, "charge_transition_levels": [{"transition": "(+1/0)", "caution": "Some of these results are doubtful; see the notes after them.", "from_the_vacuum_eV": {"HSE06": -5.86, "screened hybrid": -5.88, "r²SCAN+rVV10": -5.85, "rev-vdW-DF2": -5.88, "r²SCAN+rVV10 with spin–orbit coupling": -5.86}, "above_the_valence_band_eV": {"HSE06": 0.26, "screened hybrid": 0.56, "r²SCAN+rVV10": 0.1, "rev-vdW-DF2": 0.05, "r²SCAN+rVV10 with spin–orbit coupling": -0.14}, "below_the_conduction_band_eV": {"HSE06": 2.1, "screened hybrid": 2.37, "r²SCAN+rVV10": 1.87, "rev-vdW-DF2": 1.81, "r²SCAN+rVV10 with spin–orbit coupling": 1.85}, "notes_on_the_results": {"caution": ["At the charge +1 the same atoms were 1.8 eV lower as another defect, in r²SCAN+rVV10's rough search, which isn't counted."]}}, {"transition": "(0/-1)", "from_the_vacuum_eV": {"HSE06": -5.02, "screened hybrid": -5.04, "r²SCAN+rVV10": -5.02, "rev-vdW-DF2": -5.02, "r²SCAN+rVV10 with spin–orbit coupling": -4.96}, "above_the_valence_band_eV": {"HSE06": 1.09, "screened hybrid": 1.39, "r²SCAN+rVV10": 0.93, "rev-vdW-DF2": 0.91, "r²SCAN+rVV10 with spin–orbit coupling": 0.77}, "below_the_conduction_band_eV": {"HSE06": 1.27, "screened hybrid": 1.53, "r²SCAN+rVV10": 1.04, "rev-vdW-DF2": 0.95, "r²SCAN+rVV10 with spin–orbit coupling": 0.94}}, {"transition": "(-1/-2)", "from_the_vacuum_eV": {"HSE06": -3.84, "screened hybrid": -3.87, "r²SCAN+rVV10": -3.89, "rev-vdW-DF2": -4.0, "r²SCAN+rVV10 with spin–orbit coupling": -3.89}, "above_the_valence_band_eV": {"HSE06": 2.28, "screened hybrid": 2.56, "r²SCAN+rVV10": 2.06, "rev-vdW-DF2": 1.93, "r²SCAN+rVV10 with spin–orbit coupling": 1.83}, "below_the_conduction_band_eV": {"HSE06": 0.08, "screened hybrid": 0.37, "r²SCAN+rVV10": -0.09, "rev-vdW-DF2": -0.07, "r²SCAN+rVV10 with spin–orbit coupling": -0.12}}], "agreement_of_the_methods": "HSE06, r²SCAN+rVV10 and rev-vdW-DF2 agree on the sign of the formation energy from the elements, and span 1.09 eV, or 14% of the largest. HSE06, screened hybrid, r²SCAN+rVV10 and rev-vdW-DF2 agree on its charge at mid-gap, though a level lies close to there. From the vacuum, the 4 functionals' (+1/0) levels span 0.03 eV, or 1% of HSE06's gap. From the vacuum, the 4 functionals' (0/-1) levels span 0.02 eV, or 1% of HSE06's gap. From the vacuum, the 4 functionals' (-1/-2) levels span 0.16 eV, or 7% of HSE06's gap.", "states": [{"charge": 1, "method": "HSE06", "net_spin_μB": 0, "structure": "One K lies 0.68 Å along the normal from a site of W, with 6 S at 2.64 (×3) and 2.91 (×3) Å and 6 W at 3.39 Å. The sheet bends by 0.2 Å across the cell.", "Bader_charges_e": ["K +0.69"], "one_electron_levels_in_the_gap_eV": {"HSE06": ["0.88 (×2): empty, 63% on W, 35% on S", "1.49: empty, 52% on W, 45% on S", "2.13: empty, 70% on W, 30% on S"], "r²SCAN+rVV10 with spin–orbit coupling": ["0.26 (×2): empty", "0.44 (×2): empty", "0.87 (×2): empty", "1.47 (×2): empty"]}, "charge_correction_eV": 0.74, "nearest_atoms": ["K 0.00 0.00 0.85", "S 0.00 1.97 -1.29", "S 1.71 -0.98 -1.29", "S -1.70 -0.98 -1.29", "S -2.10 -1.21 1.90", "S 0.00 2.42 1.90", "S 2.10 -1.21 1.90", "W -1.56 2.93 0.17", "W 1.76 -2.82 0.17", "W 1.57 2.93 0.17", "W 3.32 -0.11 0.17", "W -3.32 -0.11 0.16", "W -1.76 -2.82 0.17", "S -3.13 1.81 1.66", "S 0.00 -3.62 1.66", "S 3.13 1.81 1.66"]}, {"charge": 0, "method": "HSE06", "net_spin_μB": 1, "structure": "One K lies 0.46 Å along the normal from a site of W, with 6 S at 2.65 (×3), 2.82 (×2) and 2.85 Å and 6 W at 3.33 (×4) and 3.36 (×2) Å.", "largest_moments_μB": ["W 0.28", "W 0.28", "W 0.12", "W 0.12"], "Bader_charges_e": ["K +0.67"], "one_electron_levels_in_the_gap_eV": {"HSE06": ["0.40: up, filled, 63% on W, 34% on S", "0.95: up, empty, 61% on W, 36% on S", "1.48: up, empty, 50% on W, 47% on S", "2.16: up, empty, 69% on W, 30% on S", "1.05: down, empty, 62% on W, 34% on S", "1.18: down, empty, 63% on W, 33% on S", "1.74: down, empty, 54% on W, 43% on S"], "r²SCAN+rVV10 with spin–orbit coupling": ["0.18: filled", "0.45: empty", "0.48: empty", "0.64: empty", "0.90: empty", "1.08: empty", "1.53: empty"]}, "nearest_atoms": ["K 0.00 0.00 0.59", "S 0.02 2.02 -1.38", "S 1.76 -0.99 -1.37", "S -1.76 -1.02 -1.40", "S 0.03 2.35 1.83", "S 2.05 -1.15 1.83", "S -2.04 -1.18 1.83", "W -1.51 2.93 0.12", "W 1.78 -2.78 0.12", "W 3.33 -0.05 0.14", "W 1.62 2.91 0.14", "W -3.30 -0.10 0.12", "W -1.74 -2.81 0.12"], "next_states_found": [{"higher_by_eV": {"HSE06": 0.01}, "net_spin_μB": 1, "structure": "One K lies on a site of W, with 6 S at 2.72 Å and 6 W at 3.31 (×4) and 3.33 (×2) Å."}]}, {"charge": -1, "method": "HSE06", "net_spin_μB": 2, "structure": "One K lies on a site of W, with 6 S at 2.71 Å and 6 W at 3.30 Å.", "largest_moments_μB": ["W 0.27", "W 0.27", "W 0.26", "W 0.26", "W 0.26", "W 0.26", "K 0.07"], "Bader_charges_e": ["K +0.65"], "one_electron_levels_in_the_gap_eV": {"HSE06": ["0.53 (×2): up, filled, 63% on W, 34% on S", "1.45: up, empty, 49% on S, 47% on W", "2.15: up, empty, 69% on W, 30% on S", "1.40 (×2): down, empty, 64% on W, 33% on S", "1.96: down, empty, 55% on W, 42% on S"], "r²SCAN+rVV10 with spin–orbit coupling": ["0.22: filled", "0.43: filled", "0.71: empty", "0.85: empty", "0.94: empty", "1.28: empty", "1.59: empty"]}, "charge_correction_eV": 0.81, "nearest_atoms": ["K 0.00 0.00 0.01", "S 0.00 2.18 -1.61", "S -1.89 -1.09 -1.61", "S 1.89 -1.09 -1.61", "S 1.89 -1.09 1.62", "S -1.89 -1.09 1.62", "S 0.00 2.18 1.62", "W 1.74 -2.81 0.00", "W -1.57 2.91 0.00", "W 3.30 -0.10 0.00", "W 1.57 2.91 0.00", "W -3.30 -0.10 0.00", "W -1.74 -2.81 0.00"], "next_states_found": [{"higher_by_eV": {"HSE06": 0.08}, "net_spin_μB": 0, "structure": "One K lies on a site of W, with 6 S at 2.71 Å and 6 W at 3.30 Å. Its moments are opposed (a broken-symmetry state), so this isn't a true gap between multiplets."}, {"higher_by_eV": {"HSE06": 0.23}, "net_spin_μB": 0, "structure": "One K lies 0.37 Å along the normal and 0.10 Å sideways from a site of W, with 7 S at 2.65 (×3), 2.78, 2.80 (×2) and 3.60 Å and 6 W at 3.26 (×2), 3.34 (×2) and 3.36 (×2) Å."}]}, {"charge": -2, "method": "HSE06", "net_spin_μB": 1, "structure": "One K lies 0.05 Å sideways from a site of W, with 6 S at 2.70 Å and 6 W at 3.27 (×2), 3.29 (×2) and 3.33 (×2) Å.", "largest_moments_μB": ["W 0.31", "W 0.31", "W 0.24", "W 0.24", "W -0.17", "W -0.17"], "Bader_charges_e": ["K +0.65"], "one_electron_levels_in_the_gap_eV": {"HSE06": ["0.69: up, filled, 61% on W, 36% on S", "0.90: up, filled, 61% on W, 36% on S", "1.77: up, empty, 52% on W, 45% on S", "0.84: down, filled, 61% on W, 36% on S", "1.59: down, empty, 63% on W, 34% on S", "2.01: down, empty, 55% on W, 42% on S"], "r²SCAN+rVV10 with spin–orbit coupling": ["0.47: filled", "0.64: filled", "0.68: filled", "0.96: empty", "1.18: empty", "1.35: empty"]}, "charge_correction_eV": 3.2, "nearest_atoms": ["K 0.00 0.00 0.00", "S -1.86 -1.12 -1.61", "S 1.86 -1.12 -1.61", "S -1.86 -1.12 1.61", "S 1.86 -1.12 1.61", "S 0.00 2.16 1.63", "S 0.00 2.16 -1.63", "W -1.57 2.87 0.00", "W 1.57 2.87 0.00", "W -1.69 -2.86 0.00", "W 1.69 -2.86 0.00", "W -3.29 -0.15 0.00", "W 3.29 -0.15 0.00"], "next_states_found": [{"higher_by_eV": {"HSE06": 0.21}, "net_spin_μB": 3, "structure": "One K lies on a site of W, with 6 S at 2.71 Å and 6 W at 3.29 Å."}]}], "run_times": ["r²SCAN+rVV10 single point in our DFT code (48 atoms): 13 s on 4 vCPUs (AMD EPYC).", "r²SCAN+rVV10 rough relaxations of the search, up to eight in turn, in our DFT code, 20 runs (48 atoms): 45 to 1,286 s each on 4 vCPUs (AMD EPYC 9755).", "relaxations with a learned potential, and not DFT (48 atoms): 3 s on one shared H100.", "r²SCAN+rVV10 single point in our DFT code, 6 runs (108 atoms): 21 to 96 s each on 16 vCPUs (AMD EPYC, AMD EPYC 9755, Intel Xeon 6975P-C).", "r²SCAN+rVV10 relaxation in our DFT code, 10 runs (108 atoms): 98 to 292 s each on 16 vCPUs (AMD EPYC 9755, Intel Xeon 6975P-C, Intel Xeon Platinum 8488C).", "HSE06 single point in our DFT code (108 atoms): 15 s on one H200.", "HSE06 relaxation in our DFT code, 13 runs (108 atoms): 11 to 38 s each on one H100.", "HSE06 search for a lower electronic state in our DFT code, 5 runs (108 atoms): 33 to 51 s each on one H100.", "r²SCAN+rVV10 search for a lower electronic state in our DFT code, 5 runs (108 atoms): 248 to 1,140 s each on 16 vCPUs (AMD EPYC 9755, Intel Xeon 6975P-C).", "screened hybrid single point in our DFT code (108 atoms): 20 s on one H200.", "screened hybrid single point with a search for a lower electronic state in our DFT code, 4 runs (108 atoms): 39 to 94 s each on one H100.", "rev-vdW-DF2 single point in our DFT code (108 atoms): 19 s on 16 vCPUs (AMD EPYC).", "rev-vdW-DF2 relaxation with a search for a lower electronic state in our DFT code, 4 runs (108 atoms): 122 to 358 s each on 16 vCPUs (AMD EPYC 9755).", "r²SCAN+rVV10 spin–orbit single point in our DFT code (108 atoms): 9 s on one H200.", "r²SCAN+rVV10 spin–orbit single point with a search for a lower electronic state in our DFT code, 4 runs (108 atoms): 23 to 122 s each on one H100."]}